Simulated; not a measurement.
{"formula": "Mg3ZnSe4", "space_group": "P-43m", "property": "infrared spectrum", "method": {"name": "r²SCAN+rVV10, from the harmonic vibrations at Γ and the Born charges, with the response to a field in r²SCAN", "program": "dft", "known_error": "In our tests of r²SCAN on 200 measured infrared and Raman lines of 41 crystals, half of the frequencies were within 1.6% and nine in ten within 7%, soft ones worst, but no intensity was compared with a measurement."}, "notes": ["By symmetry, the optical modes are A1 + E, seen in Raman spectra alone; 4T2, seen in both Raman and infrared spectra; and 2T1, seen in neither.", "Only a few kinds of bond are examined in naming a mode's motion, so it may also stretch others.", "The lines are at their harmonic, transverse frequencies. Stability away from Γ wasn't calculated. Intensities are areas, averaged over directions and for a mole of the formula as it's written. A relative one has the largest as 100, and is null where symmetry forbids the line. Only the main shares of the kinetic energy are given.", "The remaining notes are on the crystal's structure and ground state.", "The gap in r²SCAN+rVV10 is typically 20 to 30% too narrow, by our tests."], "structure": {"cell": {"a": 5.857}, "sites": [["Mg", "3c", 0, 0.5, 0.5], ["Zn", "1a", 0, 0, 0], ["Se", "4e", 0.2434, 0.2434, 0.2434]], "relaxed_in": "r²SCAN+rVV10", "starting_structure": "a calculated one from the Alexandria database"}, "values": {"infrared_active_lines": 4, "strongest_line_cm-1": 279, "its_intensity_km_per_mol": 1368, "total_intensity_km_per_mol": 2056, "highest_polar_longitudinal_frequency_cm-1": 343, "lines": [{"frequency_cm-1": 77, "symmetry": "T2", "relative_intensity": 0, "raman_active": true, "kinetic_energy": "Se 55%, Zn 31%"}, {"frequency_cm-1": 81, "symmetry": "T1", "relative_intensity": null, "raman_active": false, "kinetic_energy": "Se 75%, Mg 25%"}, {"frequency_cm-1": 177, "symmetry": "E", "relative_intensity": null, "raman_active": true, "kinetic_energy": "Se 100%"}, {"frequency_cm-1": 181, "symmetry": "A1", "relative_intensity": null, "raman_active": true, "kinetic_energy": "Se 100%"}, {"frequency_cm-1": 192, "symmetry": "T2", "relative_intensity": 25, "raman_active": true, "kinetic_energy": "Zn 52%, Se 48%", "motion": "stretches Zn–Se"}, {"frequency_cm-1": 278, "symmetry": "T1", "relative_intensity": null, "raman_active": false, "kinetic_energy": "Mg 75%, Se 25%", "motion": "stretches Mg–Se"}, {"frequency_cm-1": 279, "symmetry": "T2", "relative_intensity": 100, "raman_active": true, "kinetic_energy": "Mg 76%, Se 24%", "motion": "stretches Mg–Se"}, {"frequency_cm-1": 313, "symmetry": "T2", "relative_intensity": 25, "raman_active": true, "kinetic_energy": "Mg 95%", "motion": "stretches Mg–Se"}]}, "ground_state": {"method": "r²SCAN+rVV10", "program": "dft", "energy_above_hull_meV_per_atom": 31, "magnetic_order": "none"}, "notes_on_the_results": {"notes": ["The Born charges, as means over directions and each element's atoms, are 1.90 for Mg, 2.03 for Zn and −1.93 for Se. A flat surface's strongest phonon polariton, at which the permittivity is −1, lies at 335 cm⁻¹."]}, "run_times": {"this_property": ["r²SCAN+rVV10 finite-difference Γ-point phonons with their ground state (8 atoms, 5×5×5 k-mesh): 3.2 min on 4 vCPUs (Intel Xeon Platinum 8259CL).", "r²SCAN DFPT permittivity and Born charges with their ground state (8 atoms, 5×5×5 k-mesh, further k-points of its own for the field's response): 39 s on 4 vCPUs (Intel Xeon Platinum 8259CL).", "Together these used 16 vCPU-minutes."]}}